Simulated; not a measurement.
{"formula": "ScNiBi", "space_group": "F-43m", "property": "point defect", "of": {"defect": "Sn on Bi's site"}, "method": {"name": "HSE06 supercell at one k-point, with the atoms held where r²SCAN left them after a search in PBEsol, and corrected for its size", "program": "VASP 6.6.1, with our DFT code for the band gap and the permittivities, and pydefect 0.10.1 for the correction", "known_error": "Only two deep acceptors' levels were checked, which were 0.06 and 0.13 eV deeper than measured."}, "notes": ["Charges from +1 to −1 were calculated, in a supercell of 48 atoms whose images lie 10.8 Å apart. There, at one mean-value k-point, away from Γ, VASP relaxed eight defect structures with PBEsol, and then, with r²SCAN, the best at each charge that the defect held. A relaxation stops, often at its first step in the second functional, once it is predicted to gain under 4 meV more in the first or 8 meV in the second, and that gain is counted. One that runs out of steps may have up to 50 meV left. The size correction (after Kumagai and Oba) uses a static permittivity of 24.", "This method can miss carriers that trap themselves on low-spin Co in its oxides, so it may miss one on Ni here, and a shallow level may in truth be deep.", "Only the nearest neighbours are listed, so longer bonds may be left out.", "A shallow level's depth isn't the hybrid's own, since the model takes its mass and permittivity from the study in r²SCAN.", "The remaining notes are on the crystal's structure and ground state.", "Without spin–orbit coupling, the gap in r²SCAN of a compound of Pb, Bi or Po can be far wider than the real one, as it is in PbTe and Bi₂Te₃."], "caution": "Some of these results are doubtful; see the notes after them.", "structure": {"cell": {"a": 6.21}, "sites": [["Sc", "4a", 0, 0, 0], ["Ni", "4c", 0.25, 0.25, 0.25], ["Bi", "4b", 0.5, 0.5, 0.5]], "relaxed_in": "r²SCAN", "starting_structure": "a calculated one from the Materials Project"}, "values": {"host_band_gap_eV": 0.26, "stable_charges": [0, -1], "transition_levels": [{"charges": "0/-1", "above_valence_band_eV": 0.01, "below_conduction_band_eV": 0.25, "kind": "shallow acceptor"}]}, "ground_state": {"method": "r²SCAN", "program": "our DFT code", "energy_above_hull_meV_per_atom": 0, "magnetic_order": "none"}, "notes_on_the_results": {"notes": ["VASP then ran HSE06 on two of the defect's structures and on the perfect cell, with the atoms held. Those are the states that were stable in r²SCAN or might become so, and the hybrid hasn't tested any other charge. The valence-band top is the perfect cell's highest level, moved by r²SCAN's step from its k-point to the true top, and the gap of 0.3 eV is HSE06's by our DFT code. These values leave out spin–orbit coupling, which narrows the ground state's gap by 0.05 eV.", "As the Fermi level rises through the gap, the defect's charge goes from 0 to −1. (0/−1) is shallow: no deeper state of its hole was found, and a hydrogen-like model with a calculated band mass of 0.57 free-electron masses binds it by roughly 0.014 eV. No positive state was found to be stable in the gap.", "Counting from the valence-band top, the study from r²SCAN's energies, in the same gap, has (0/−1) shallow, about 0.014 eV from the valence-band top by a hydrogen-like model.", "At a charge of −1, it has 4 Ni at 2.66 Å and 6 Sc at 3.05 Å, where Bi had 4 Ni at 2.69 Å and 6 Sc at 3.10 Å.", "In HSE06 some of the charge is in a band at a charge of 0, so that state is left out.", "These further numbers aren't settled. A state at a charge of 0 isn't counted, since some of the charge is in a band. If it is counted, then by HSE06's own states, at 0 and −1, (0/−1) lies 0.22 eV inside the valence band. The energy of so spread a hole depends on the cell. At its one k-point, the perfect crystal's highest filled level lies 0.47 eV below the valence-band top, and the hole gains up to 0.14 eV by exchange with itself."]}, "run_times": {"this_property": ["Our DFT code, r²SCAN single point (3 atoms, 6×6×6 k-mesh): 5 s on 4 vCPUs (AMD EPYC).", "Our DFT code, HSE06 single point with band energies (3 atoms, 6×6×6 k-mesh, bands at 1 k-point): 13 s on 16 vCPUs (AMD EPYC).", "Our DFT code, r²SCAN single point with band energies (3 atoms, 7×7×7 k-mesh, bands at 4 k-points): 6 s on 4 vCPUs (AMD EPYC).", "Our DFT code, r²SCAN DFPT Γ-point phonons, permittivity and Born charges with their ground state (3 atoms, 7×7×7 k-mesh, further k-points of its own for the field's response): 20 s on 4 vCPUs (AMD EPYC).", "pydefect, finite-size charge corrections, 8 runs: 2 s each on 4 vCPUs (AMD EPYC), summing to 16 s.", "Its runs, timed or not, include those on the perfect crystal, and the semilocal search for the defect's structures."]}}